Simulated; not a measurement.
{"formula": "LaScSe2", "space_group": "R3m", "property": "Bader charges", "method": {"name": "r²SCAN, with Bader's analysis of the density", "program": "our DFT code", "known_error": "In our tests on over 100 crystals, our DFT code's and VASP's mean charges of an element differed by 0.01 e in the median, and by about 0.3 e at most, in perchlorates, where our DFT code's match a calculation with all the electrons."}, "notes": ["Sites are numbered by element in the order of the structure's list, and are given only where an element's atoms differ by 0.05 e or more.", "A Bader charge is not an oxidation state: in a salt it's usually smaller, and in an alloy it also counts how the atoms share the space.", "Our own script averages the atoms' charges, and gives any maximum of the density on a bond between two like atoms of a non-metal or metalloid to those atoms.", "Electrons between the atoms, as in an electride, count as an atom's unless the density has a maximum there."], "structure": {"cell": {"a": 3.985, "c": 21.323}, "sites": [["La", "3a", 0, 0, 0], ["Sc", "3a", 0, 0, 0.1754], ["Se", "3a", 0, 0, 0.5747], ["Se", "3a", 0, 0, 0.7656]], "relaxed_in": "r²SCAN", "starting_structure": "a calculated one from the Alexandria database"}, "values": {"mean_charges_e": {"La": 1.26, "Sc": 1.64, "Se": -1.45}, "charges_of_unlike_sites_e": {"Se1": -1.51, "Se2": -1.39}, "mean_basin_volumes_Å3": {"La": 25.5, "Sc": 11.7, "Se": 30.3}}, "ground_state": {"method": "r²SCAN", "program": "our DFT code", "energy_above_hull_meV_per_atom": 59, "magnetic_order": "none"}, "run_times": {"this_property": ["Our DFT code, r²SCAN single point with Bader charges (4 atoms, 2,704 k-points): 53 s on 4 vCPUs (Intel Xeon)."]}}